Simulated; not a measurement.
{"formula": "Sr2MoO5", "space_group": "C2/m", "property": "refractive index and optical absorption", "method": {"name": "r²SCAN by independent particles, moved to HSE06's gap, without excitons, local fields, phonons or spin–orbit coupling", "program": "dft", "known_error": "In our tests on 54 crystals with direct gaps over 1.2 eV, it missed the refractive index measured below the gap by 3% on average, while Abbe numbers were about a quarter too high, and absorption near the edge was often only half the measured."}, "notes": ["The onsets share the error of HSE06's gap. In our tests on 25 oxides of early transition metals to which it gave 2 to 4 eV, HSE06 missed the measured gap, mostly an edge of absorption, by 0.4 eV on average, and was usually too wide.", "Coordinates of k are in the reciprocal axes of the conventional cell.", "The remaining notes are on the crystal's structure and ground state.", "The gap in r²SCAN is typically 20 to 30% too narrow, by our tests."], "values": {"refractive_index_at_long_wavelengths": 1.87, "electronic_permittivity": 3.51, "refractive_index_at_589_nm": 1.92, "refractive_index_at_589_nm_by_polarisation": {"along b": 1.9, "nearly perpendicular to the bc plane": 1.9, "at 8° from c": 1.95}, "birefringence_at_long_wavelengths": 0.05, "birefringence_at_589_nm": 0.056, "abbe_number": 28, "onset_of_direct_absorption_at_1_per_μm_eV": 3.85, "onset_above_band_gap_eV": 0.14, "onset_of_direct_absorption_at_10_per_μm_eV": 4.35, "direct_absorption_at_589_nm_per_μm": 0, "efficiency_of_an_ideal_solar_cell_0.5_μm_thick_by_direct_absorption_percent": 0.2}, "structure": {"cell": {"a": 12.804, "b": 6.068, "c": 7.464, "beta": 108.53}, "sites": [["Sr", "4i", 0.015, 0, 0.7727], ["Sr", "4i", 0.3548, 0, 0.9029], ["Mo", "4i", 0.3154, 0, 0.3677], ["O", "4g", 0, 0.2458, 0], ["O", "4i", 0.1859, 0, 0.4019], ["O", "4i", 0.4146, 0, 0.5932], ["O", "8j", 0.1757, 0.2664, 0.7727]], "relaxed_in": "r²SCAN", "starting_structure": "a calculated one from the Open Quantum Materials Database"}, "ground_state": {"method": "r²SCAN", "program": "dft", "energy_above_hull_meV_per_atom": 93, "magnetic_order": "none"}, "notes_on_the_results": {"notes": ["Every transition is moved up by 1.06 eV, which makes the least direct gap 3.71 eV, as in HSE06. That is also its band gap.", "The transition across r²SCAN's least direct gap, at the zone-boundary point k = (1, 0, −0.5), is forbidden or nearly so: its Kane energy 2|p|²/m is under 0.01 eV. The first transition at that point whose mean Kane energy is 1 eV or more lies 2.34 eV higher.", "Some polarisation reaches 1 per μm at 3.81 eV, and at 3.99 eV all of them do, a spread of 0.18 eV. The first polarisation lies at 32° from a and the last at 4° from a, 35° apart.", "Up to 11 eV, the mean ε₂, smoothed, has peaks of 1.0 at 4.4 eV, 6.4 at 6.3 eV and 6.2 at 9.4 eV."]}, "run_times": {"this_property": ["HSE06 single point with band energies (16 atoms, 36 k-points, bands at 4 k-points): 32 s on 16 vCPUs (AMD EPYC).", "r²SCAN single point with independent-particle optics, 2 runs (16 atoms, 60 k-points): 23 s (1 k-point for the optics, 58 empty bands) and 5.4 min (86 empty bands) on 4 vCPUs (AMD EPYC).", "Together these used 32 vCPU-minutes."]}}